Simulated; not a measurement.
{"formula": "SrCaCdBiAs", "space_group": "Cmc2_1", "property": "band gap", "method": {"name": "HSE06, without phonons or spin–orbit coupling, but for the values that name the coupling", "program": "dft", "known_error": "In our tests on 56 compounds of Tl, Pb or Bi, HSE06 without spin–orbit coupling missed the measured gap by 0.5 eV on average, and was usually too wide."}, "notes": ["The change that spin–orbit coupling makes to the gap is from HSE06 made self-consistent with it.", "The gap with the coupling is the one to compare with measurement.", "In our tests on 16 gaps under 4 eV, HSE06 with the coupling was 0.2 eV narrower than measured on average, and it can be 1 eV narrower in an ionic crystal.", "The remaining notes are on the crystal's structure and ground state.", "The ground state's two gaps alone don't show whether spin–orbit coupling has inverted the bands."], "caution": "Some of these results are doubtful; see the notes after them.", "structure": {"cell": {"a": 4.53, "b": 18.094, "c": 7.138}, "sites": [["Sr", "4a", 0, 0.1868, 0], ["Ca", "4a", 0, 0.0203, 0.2969], ["Cd", "4a", 0, 0.4073, 0.1361], ["Bi", "4a", 0, 0.1754, 0.5054], ["As", "4a", 0, 0.4433, 0.5135]], "relaxed_in": "r²SCAN+rVV10", "starting_structure": "a calculated one from the Open Quantum Materials Database"}, "values": {"band_gap_eV": 0.76, "gap_type": "direct", "valence_top_at": "Γ", "conduction_bottom_at": "Γ", "least_direct_gap_eV": 0.76, "band_gap_with_spin_orbit_eV": 0.4, "least_direct_gap_with_spin_orbit_eV": 0.4}, "ground_state": {"method": "r²SCAN+rVV10", "program": "dft", "energy_above_hull_meV_per_atom": 0, "band_gap_eV": 0.61, "band_gap_with_spin_orbit_eV": 0.3, "magnetic_order": "none"}, "notes_on_the_results": {"notes": ["In so narrow a gap the coupling may have inverted the bands, which this calculation doesn't check."]}, "run_times": {"this_property": ["HSE06 single point with band energies, 2 runs (10 atoms): 42 s (48 k-points, bands at 2 k-points) and 47 s (36 k-points, bands at 3 k-points) on 16 vCPUs (Intel Xeon).", "HSE06+SOC single point with band energies, 4 runs (10 atoms, 36 k-points): from 3.1 min (bands at 1 k-point) to 7.2 min (bands at 9 k-points) on 32 vCPUs (Intel Xeon), summing to 23 min.", "Together these used 13 vCPU-hours."]}}